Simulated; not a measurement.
{"formula": "ScBr3", "space_group": "R-3", "property": "Seebeck coefficient against doping and temperature", "of": {"carriers": "holes"}, "method": {"name": "Boltzmann equation at a constant relaxation time, on HSE06's bands with spin–orbit coupling, as our own script fitted them to its levels and r²SCAN's", "program": "The DFT code and BoltzTraP2 26.3.1", "known_error": "In our only tests with gaps over 1 eV in r²SCAN, on three oxides and TiCoSb, whose gaps reach 2.2 eV, it fell short of all 14 measured coefficients, typically by a third."}, "notes": ["BoltzTraP2 interpolated the bands from 163 k-points that symmetry leaves distinct, and misses further points near the edges by about 2 meV.", "Each mass is that of one parabolic band with as many holes and the same conductivity or Seebeck coefficient.", "The values without an axis are for grains of all orientations side by side.", "While one sign of carrier conducts, the coefficient depends on how the relaxation time changes with energy, and not on its length. The second set of values has scattering in proportion to the density of states, which in doped crystals missed measurements by more, nearly always falling short, and sometimes had the wrong sign.", "The highest power factor is sought among the dopings of 10¹⁷ to 10²¹ per cm³ that give the coefficient the carriers' own sign, and leave the Fermi level within 0.5 eV of the gap.", "Doping only moves the Fermi level in the static crystal's bands, which is crude at 10²¹ per cm³. Phonon drag and polarons are left out, and whether the crystal can be so doped or so heated isn't calculated.", "The remaining notes are on the crystal's structure and ground state.", "The gap of a halide in r²SCAN+rVV10 is typically 25 to 35% too narrow, by our tests."], "values": {"net_doping_per_cm3": [1e+18, 1e+19, 1e+20, 1e+21], "seebeck_coefficient_microvolt_per_K": {"300 K": [569, 373, 194, 68], "600 K": [679, 481, 288, 117], "900 K": [732, 533, 337, 150]}, "seebeck_coefficient_with_scattering_by_density_of_states_microvolt_per_K": {"300 K": [485, 290, 123, 28], "600 K": [599, 401, 212, 57], "900 K": [660, 462, 266, 88]}, "seebeck_coefficient_by_axis_microvolt_per_K": {"a": {"300 K": [605, 409, 226, 76], "600 K": [704, 506, 310, 125], "900 K": [746, 548, 350, 157]}, "c": {"300 K": [544, 348, 168, 55], "600 K": [651, 454, 262, 103], "900 K": [712, 514, 318, 139]}}, "conductivity_over_relaxation_time_1e18_per_ohm_m_s": {"300 K": [0.019, 0.19, 1.8, 15], "600 K": [0.016, 0.16, 1.6, 13], "900 K": [0.013, 0.13, 1.3, 11]}, "conductivity_over_relaxation_time_by_axis_1e18_per_ohm_m_s": {"a": {"300 K": [0.012, 0.12, 1.3, 14], "600 K": [0.013, 0.13, 1.3, 13], "900 K": [0.011, 0.11, 1.1, 10]}, "c": {"300 K": [0.035, 0.34, 3.0, 18], "600 K": [0.023, 0.23, 2.2, 15], "900 K": [0.017, 0.17, 1.6, 12]}}, "fermi_level_below_the_valence_band_top_eV": {"300 K": [-0.1, -0.04, 0.03, 0.16], "600 K": [-0.27, -0.15, -0.03, 0.14], "900 K": [-0.47, -0.29, -0.11, 0.1]}, "conductivity_mass_in_electron_masses": {"300 K": [1.4, 1.5, 1.5, 1.8], "600 K": [1.7, 1.7, 1.8, 2.1], "900 K": [2.1, 2.2, 2.2, 2.6]}, "seebeck_mass_in_electron_masses": {"300 K": [1.8, 1.8, 2.0, 2.3], "600 K": [2.1, 2.1, 2.1, 2.2], "900 K": [2.1, 2.1, 2.1, 2.0]}, "highest_power_factor_over_relaxation_time_1e10_W_per_m_K2_s": {"300 K": 8.5, "600 K": 20, "900 K": 26}, "doping_at_that_power_factor_per_cm3": {"300 K": 4e+20, "600 K": 6e+20, "900 K": 7e+20}, "seebeck_coefficient_at_that_power_factor_microvolt_per_K": {"300 K": 112, "600 K": 156, "900 K": 177}, "gap_of_these_bands_eV": 4.0}, "structure": {"cell": {"a": 6.655, "c": 18.726}, "sites": [["Sc", "6c", 0, 0, 0.1664], ["Br", "18f", 0.0007, 0.3504, 0.4187]], "relaxed_in": "r²SCAN+rVV10", "starting_structure": "a calculated one from the Materials Cloud three-dimensional crystals database, as copied in the data set Massive Atomic Diversity"}, "ground_state": {"method": "r²SCAN+rVV10", "program": "dft", "energy_above_hull_meV_per_atom": 0, "magnetic_order": "none"}, "notes_on_the_results": {"notes": ["The bands are r²SCAN's, corrected by a fit to HSE06's own levels at 51 k-points. Near the edges the fit misses a point that is left out of it by about 2 meV, on average.", "The bands have a gap of 4.00 eV, against a gap of 3.13 eV in r²SCAN with spin–orbit coupling.", "Within 0.3 eV of their top, the valence bands have maxima at Γ (one valley) and at Γ (one valley, 0.06 eV lower)."]}, "run_times": {"this_property": ["r²SCAN single point, 2 runs (8 atoms): 5 s (50 k-points) and 8 s (196 k-points) on 4 vCPUs (AMD EPYC).", "r²SCAN single point with band energies, 3 runs (8 atoms, 50 k-points): from 7 s (bands at 45 k-points) to 11 s (bands at 64 k-points) on 4 vCPUs (AMD EPYC), summing to 26 s.", "r²SCAN+SOC single point with band energies, 4 runs (8 atoms, 50 k-points): from 6 s (bands at 5 k-points) to 46 s (bands at 151 k-points) on 16 vCPUs (Intel Xeon), summing to 80 s.", "Gaussian-process model of a hybrid's correction to the bands, 3 runs: 1 to 2 s each on 4 vCPUs (AMD EPYC), summing to 4 s.", "HSE06+SOC single point with band energies, 2 runs (8 atoms, 25 k-points, light settings): 3.2 min (bands at 20 k-points) and 4.7 min (bands at 26 k-points) on 16 vCPUs (Intel Xeon).", "BoltzTraP2, band interpolation and Boltzmann transport (8 atoms, 12 bands, 163 irreducible k-points): 5 s on 4 vCPUs (AMD EPYC).", "BoltzTraP2, band interpolation and search for valleys (8 atoms, 12 bands, 163 irreducible k-points): 2 s on 4 vCPUs (AMD EPYC).", "Together these used 2.5 vCPU-hours."]}}